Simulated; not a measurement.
{"series": "Capture at the levels of Bi_Si–v_Si in silicon", "what_changes": "the charge", "about": "These values are gathered from the members' own records, and the series may have further members that aren't given here. A pair of members is compared in the methods that have both. The methods disagree on it if two put it in opposite orders, each by more than any stated margin, and it's otherwise too close to tell if one is within that margin. Signs are counted likewise. A percentage is null where the mean size is within the margin. Agreement between methods doesn't show that they're right.", "quantities": [{"quantity": "the level above the valence band, in eV", "methods_and_checks": ["DFT, in supercells of 120 to 224 sites, with the screened hybrid HSE06, r²SCAN with 1/ε∞ of exact exchange (DD-r²SCAN), the middle-range hybrid HISS and plain r²SCAN. Each has its own band edges and its own curves, along the line between the two charges' minima. A small v is a vacancy. HSE06's levels passed their lab check, missing 55 measured ones, mostly in Si, Ge and GaN, by 0.13 eV on average (10% of the gap), while HISS's and r²SCAN's failed it. HSE06's differences within a host missed by 0.14 eV, nearly their own mean size, its only three in oxides were about 0.4 eV too shallow, and no gate oxide or silicon nitride was checked."], "members": [{"member": "(+1/0)", "note": "Its own record has further notes.", "HSE06": 0.18, "DD-r²SCAN": 0.13, "HISS": 0.29, "r²SCAN": 0.04}, {"member": "(0/-1)", "note": "Its own record has further notes.", "HSE06": 0.75, "DD-r²SCAN": 0.79, "HISS": 1.08, "r²SCAN": 0.56}], "agreement": {"margin": 0.03, "all methods": {"on_each_member's_sign": {"agree": 2, "disagree": 0}, "on_each_pair's_order": {"disagree": 0}}, "DD-r²SCAN against HSE06": {"on_each_member's_sign": {"agree": 2, "disagree": 0}, "on_each_pair's_order": {"disagree": 0}, "mean_difference": -0.005, "mean_absolute_difference_as_percent_of_the_mean_size": 9.7, "mean_absolute_difference_in_changes_between_members_as_percent_of_their_mean_size": 15.8}, "HISS against HSE06": {"on_each_member's_sign": {"agree": 2, "disagree": 0}, "on_each_pair's_order": {"disagree": 0}, "mean_difference": 0.22, "mean_absolute_difference_as_percent_of_the_mean_size": 47.3, "mean_absolute_difference_in_changes_between_members_as_percent_of_their_mean_size": 38.6}, "r²SCAN against HSE06": {"on_each_member's_sign": {"agree": 2, "disagree": 0}, "on_each_pair's_order": {"disagree": 0}, "mean_difference": -0.165, "mean_absolute_difference_as_percent_of_the_mean_size": 35.5, "mean_absolute_difference_in_changes_between_members_as_percent_of_their_mean_size": 8.8}}}, {"quantity": "the mean of the two charges' relaxation energies, in eV", "methods_and_checks": ["DFT, in supercells of 120 to 224 sites, with the screened hybrid HSE06, r²SCAN with 1/ε∞ of exact exchange (DD-r²SCAN), the middle-range hybrid HISS and plain r²SCAN. Each has its own band edges and its own curves, along the line between the two charges' minima. A small v is a vacancy. These missed their lab check: 20 in HSE06, mostly in GaN, were too large by 0.17 eV on average (53% of their mean), as an offset and not a factor, though changes within a host were good to 28%."], "members": [{"member": "(+1/0)", "note": "Its own record has further notes. DD-r²SCAN's rests on an extended curve. In DD-r²SCAN Bi_Si–v_Si(+1) changes its electronic state on the way to the valence band, probably as its remaining electron hops to the carrier's atom.", "HSE06": 0.08, "DD-r²SCAN": 0.07, "HISS": 0.12, "r²SCAN": 0.02}, {"member": "(0/-1)", "note": "Its own record has further notes.", "DD-r²SCAN": 0.11, "HISS": 0.13, "r²SCAN": 0.08}]}, {"quantity": "the classical barrier to capturing a hole, in eV, where the level is in the gap and the curves give one under 2.5", "methods_and_checks": ["DFT, in supercells of 120 to 224 sites, with the screened hybrid HSE06, r²SCAN with 1/ε∞ of exact exchange (DD-r²SCAN), the middle-range hybrid HISS and plain r²SCAN. Each has its own band edges and its own curves, along the line between the two charges' minima. A small v is a vacancy. These missed their lab check: half of 16 in HSE06 were 0.12 to 2.3 eV where the measured activation energy is under 0.09, so a high one doesn't show that the real capture is slow."], "members": [{"member": "(+1/0)", "note": "Its own record has further notes. HSE06's is 0.1 to 0.2, by where the extension begins. DD-r²SCAN's and HISS's rest on an extended curve. In DD-r²SCAN Bi_Si–v_Si(+1) changes its electronic state on the way to the valence band, probably as its remaining electron hops to the carrier's atom.", "DD-r²SCAN": 0.02, "HISS": 0.08, "r²SCAN": 0.0}, {"member": "(0/-1)", "note": "Its own record has further notes. HSE06's is 1.0 to over 2.5, by where the extension begins. HISS's and r²SCAN's rest on an extended curve. In HSE06 the range of the hole's barrier includes an extension from a point at which two orbitals seem to mix, which tends to be too high."}]}]}